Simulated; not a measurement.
{"formula": "Sr3Pt3Ga8", "space_group": "Immm", "property": "Bader charges", "method": {"name": "r²SCAN, with Bader's analysis of the density", "program": "our DFT code", "known_error": "In our tests on over 100 crystals, our DFT code's and VASP's mean charges of an element differed by 0.01 e in the median, and by about 0.3 e at most, in perchlorates, where our DFT code's match a calculation with all the electrons."}, "notes": ["Sites are numbered by element in the order of the structure's list, and are given only where an element's atoms differ by 0.05 e or more.", "A Bader charge is not an oxidation state: in a salt it's usually smaller, and in an alloy it also counts how the atoms share the space.", "Our own script averages the atoms' charges, and gives any maximum of the density on a bond between two like atoms of a non-metal or metalloid to those atoms.", "Electrons between the atoms, as in an electride, count as an atom's unless the density has a maximum there.", "The values leave out spin–orbit coupling."], "structure": {"cell": {"a": 4.364, "b": 10.405, "c": 12.603}, "sites": [["Sr", "2a", 0, 0, 0], ["Sr", "4i", 0, 0, 0.3287], ["Pt", "2d", 0.5, 0, 0.5], ["Pt", "4h", 0, 0.2537, 0.5], ["Ga", "8l", 0, 0.287, 0.1136], ["Ga", "8l", 0, 0.3543, 0.3186]], "relaxed_in": "r²SCAN", "starting_structure": "a calculated one from the Alexandria database"}, "values": {"mean_charges_e": {"Sr": 1.37, "Pt": -1.22, "Ga": -0.06}, "charges_of_unlike_sites_e": {"Sr1": 1.41, "Sr2": 1.35, "Pt1": -1.13, "Pt2": -1.27, "Ga1": 0.09, "Ga2": -0.2}, "mean_basin_volumes_Å3": {"Sr": 18.2, "Pt": 25.0, "Ga": 19.6}}, "ground_state": {"method": "r²SCAN", "program": "our DFT code", "energy_above_hull_meV_per_atom": 97, "magnetic_order": "none"}, "run_times": {"this_property": ["Our DFT code, r²SCAN single point with Bader charges (14 atoms, 324 k-points): 21 s on 16 vCPUs (Intel Xeon)."]}}